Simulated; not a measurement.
{"formula": "Na4MgGe2Se6", "space_group": "C2", "property": "surface energy and band edges", "of": {"face": "(1 1 0)", "terminations": ["Se, with Mg at 0.50 Å beneath it as cut", "Na, with Se at 0.34 Å beneath it as cut"]}, "method": {"name": "r²SCAN on a slab", "program": "dft"}, "notes": ["The cut breaks 14.0 Na–Se (2.94 to 3.14 Å) and 4.0 Mg–Se (2.82 to 2.83 Å) bonds per nm², for the two new faces together.", "The slab's two sides differ, so its energy and stress are their means, and any pair of numbers is in the order of the terminations.", "The slab is bare and stoichiometric. A learned potential (PET-OMat) chose its cut.", "The remaining notes are on the crystal's structure and ground state.", "The gap in r²SCAN is typically 20 to 30% too narrow, by our tests."], "caution": "Some of these results are doubtful; see the notes after them.", "structure": {"cell": {"a": 7.74, "b": 11.987, "c": 7.103, "beta": 106.85}, "sites": [["Na", "2a", 0, 0, 0], ["Na", "2a", 0, 0.3093, 0], ["Na", "2a", 0, 0.6753, 0], ["Na", "2b", 0, 0.8465, 0.5], ["Mg", "2b", 0, 0.485, 0.5], ["Ge", "4c", 0.1627, 0.1617, 0.5562], ["Se", "4c", 0.2255, 0.504, 0.2507], ["Se", "4c", 0.2292, 0.6507, 0.7207], ["Se", "4c", 0.2326, 0.3313, 0.7354]], "relaxed_in": "r²SCAN", "starting_structure": "a calculated one from the Materials Project", "slab": {"atoms": 39, "thickness_A": 18.9, "surface_cell": {"a": 7.1, "b": 7.13, "gamma": 81.0}}}, "values": {"mean_surface_energy_J_per_m2": null, "ionisation_energy_eV": null, "electron_affinity_eV": null}, "ground_state": {"method": "r²SCAN", "program": "dft", "energy_above_hull_meV_per_atom": 0, "magnetic_order": "none"}, "notes_on_the_results": {"notes": ["As cut, the slab has an electric field inside, from a polar cut or from charge that passes between its sides, and it wasn't relaxed. Another termination of this face needn't have one. Such a field tilts a slab's levels, and makes its energy depend on its thickness. So its figures are unreliable, and none is given as a value."], "on_the_method": {"known_error": "None applies, since it gives no value."}}, "run_times": {"this_property": ["The learned potential PET-OMat, first guess at the structure, which DFT may not use (13 atoms): 10 s on 4 vCPUs (AMD EPYC).", "The learned potential PET-OMat, screening and relaxations of candidate slabs, 5 runs (at most 128 atoms): from 85 s (1 face) to 6.7 min (15 faces) on 16 vCPUs (AMD EPYC), summing to 14 min.", "r²SCAN single point, 18 runs: from 19 s (26 atoms, 36 k-points) to 11 min (130 atoms, 24 k-points, cell with vacuum) on 16 vCPUs (AMD EPYC), summing to 36 min.", "r²SCAN single point, 6 runs: from 18 s (13 atoms, 36 k-points) to 42 s (26 atoms, 24 k-points) on 4 vCPUs (AMD EPYC), summing to 2.9 min.", "r²SCAN relaxation in a fixed cell, 2 runs (6 k-points, cell with vacuum, 5 steps): 62 s (52 atoms) and 1.7 min (78 atoms) on 16 vCPUs.", "r²SCAN single point with band energies (78 atoms, 6 k-points, bands at 14 k-points, cell with vacuum): 2.6 min on 16 vCPUs (AMD EPYC).", "r²SCAN single point with band energies, 2 runs (13 atoms, bands at 1 k-point): 13 s (3×3×3 k-mesh) and 20 s (30 k-points) on 4 vCPUs.", "HSE06 single point with band energies (13 atoms, 30 k-points, bands at 5 k-points): 56 s on 16 vCPUs (AMD EPYC).", "HSE06 single point (52 atoms, 4 k-points, cell with vacuum): 2.4 min on 16 vCPUs (AMD EPYC).", "Together these used 16 vCPU-hours.", "These runs were for 7 cuts of its faces together."]}}